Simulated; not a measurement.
{"formula": "Rb5AsS4Cl2", "space_group": "Amm2", "property": "spin–orbit splittings at the band edges", "method": {"name": "r²SCAN with spin–orbit coupling", "program": "dft", "known_error": "In our tests on 11 semiconductors with no atom heavier than tellurium, r²SCAN's split-off energies were typically 5% under the measured ones (in Carrier and Wei, arXiv:cond-mat/0403409), while its gaps are usually too narrow, and its spin splittings have had only one test against measurement (Sakano et al., arXiv:1205.3005)."}, "notes": ["The bands, and so the gap, were made self-consistent with spin–orbit coupling, with no atom moved.", "Coordinates of k are in the reciprocal axes of the conventional cell.", "The remaining notes are on the crystal's structure and ground state.", "The gap in r²SCAN+rVV10 is typically 20 to 30% too narrow, by our tests."], "structure": {"cell": {"a": 9.797, "b": 10.742, "c": 7.751}, "sites": [["Rb", "2a", 0, 0, 0], ["Rb", "8f", 0.2604, 0.1902, 0.4889], ["As", "2b", 0.5, 0, 0.9613], ["S", "4c", 0.3182, 0, 0.1237], ["S", "4e", 0.5, 0.1616, 0.7937], ["Cl", "4d", 0, 0.2381, 0.7409]], "relaxed_in": "r²SCAN+rVV10", "starting_structure": "a calculated one from the Alexandria database"}, "values": {"r²SCAN_gap_without_the_coupling_eV": 2.56, "r²SCAN_gap_with_the_coupling_eV": 2.56, "valence_top_at": "zone-boundary point k = (0, 1, 0)", "conduction_bottom_at": "zone-boundary point k = (0, 1, 0)", "valence_spin_splitting_meV": 2, "valence_spin_splitting_coefficient_α_eV_Å": "under 0.05", "conduction_spin_splitting_meV": 0, "conduction_spin_splitting_coefficient_α_eV_Å": "under 0.05"}, "ground_state": {"method": "r²SCAN+rVV10", "program": "dft", "energy_above_hull_meV_per_atom": 67, "magnetic_order": "none"}, "notes_on_the_results": {"notes": ["Without the coupling, the valence edge at the zone-boundary point k = (0, 1, 0) has three levels within 204 meV. With it, the second pair of levels there lies 163 meV lower than the first, and the third 211 meV lower. The closest fit to one threefold level has a split-off energy of 39 meV. That doesn't count as a value, since unrelated levels can fit so small an energy by chance.", "Without the coupling, the conduction edge isn't a threefold level that lies clear of the other bands, so it gets no split-off energy.", "Spins at the valence edge: the band's two branches lie 1.9 meV apart. The edge lies 0.107 Å⁻¹ from the zone-boundary point k = (0, 1, 0), where time reversal makes them meet, and under 1 meV higher than the band there. Near that point they have no splitting that is linear in k, or one with a coefficient under 0.05 eV Å. The fit gives about 0.010, which is too small to be resolved here.", "Spins at the conduction edge: the band's two branches lie within 1 meV of each other. Near the zone-boundary point k = (0, 1, 0) they have no splitting that is linear in k, or one with a coefficient under 0.05 eV Å. The fit gives about 0.007, which is too small to be resolved here."]}, "run_times": {"this_property": ["r²SCAN single point, 2 runs (12 atoms): 17 s (32 k-points) and 35 s (96 k-points) on 4 vCPUs (Intel Xeon).", "r²SCAN single point with band energies (12 atoms, 32 k-points, bands at 54 k-points): 16 s on 16 vCPUs (Intel Xeon).", "r²SCAN single point with band energies (12 atoms, 32 k-points, bands at 4 k-points): 21 s on 4 vCPUs (Intel Xeon).", "r²SCAN+SOC single point with band energies (12 atoms, 32 k-points, with a search for the band edges over many further k-points): 71 s on 16 vCPUs (Intel Xeon).", "Together these used 28 vCPU-minutes."]}}